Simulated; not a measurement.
{"formula": "MnIrSn", "space_group": "F-43m", "property": "relaxed structure and ground state", "method": {"name": "PBEsol", "program": "dft", "in_general": "The crystal is relaxed with density functional theory in a plane-wave PAW code, using PBEsol, a GGA functional, with spin. DFT starts from a learned potential's guess (PET-MAD or PET-OMat) where that lies near the starting structure, and from the starting structure too where the guess goes far. A few collinear magnetic orders are tried wherever a moment survives, and the relaxation keeps the starting symmetry unless such an order lowers it. All this is at 0 K, for perfectly ordered crystals, without zero-point energy, spin–orbit coupling, a Hubbard U or long-range dispersion forces."}, "caution": "Some of these results are doubtful; see the notes after them.", "structure": {"cell": {"a": 6.058}, "sites": [["Mn", "4a", 0, 0, 0], ["Ir", "4c", 0.25, 0.25, 0.25], ["Sn", "4b", 0.5, 0.5, 0.5]], "relaxed_in": "PBEsol", "starting_structure": "a calculated one from the Open Quantum Materials Database", "before_relaxation": {"space_group": "F-43m", "cell": {"a": 6.149}, "sites": [["Mn", "4a", 0, 0, 0], ["Ir", "4c", 0.25, 0.25, 0.25], ["Sn", "4b", 0.5, 0.5, 0.5]]}}, "values": {"volume_Å3_per_atom": 18.53, "density_g_per_cm3": 10.93, "formation_energy_eV_per_atom": -0.014, "band_gap_eV": 0.0, "magnetic_order": "antiferromagnetic", "net_spin_moment_μB_per_formula_unit": 0.0, "largest_atomic_spin_moment_μB": 3.37}, "notes_on_the_results": {"notes": ["Relaxed MnIrSn: space group F-43m, 3 atoms in the primitive cell, 18.53 Å³ per atom, 10.93 g/cm³", "Neighbours: Mn has 4 Ir at 2.62 Å and 6 Sn at 3.03 Å. Ir has 4 Mn at 2.62 Å and 4 Sn at 2.62 Å. Sn has 4 Ir at 2.62 Å and 6 Mn at 3.03 Å.", "Formation energy: −0.014 eV per atom, from α-Mn (space group I-43m, taken as ferrimagnetic, unlike the real metal), fcc Ir (space group Fm-3m) and white Sn (space group I4_1/amd; PBEsol puts this form 26 meV per atom lower than grey Sn).", "Magnetism: antiferromagnetic, with no net moment. Spins are opposed in half of the Mn–Mn pairs at 4.28 Å and in all at 6.06 Å. The spins form alternating (111) layers, 3.5 Å apart. The moments within atomic spheres, whose radii are about 0.4 of each atom's shortest bond and so grow with it, are Mn ±3.37, Ir ±0.04 μB.", "This is the lowest state found from six collinear starts. On the structure relaxed from parallel spins, rougher runs with fewer k-points give the states these energies in meV per Mn, by the share of Mn–Mn pairs that are opposed: 2/3 at 4.29 Å and none at 6.07 Å, −161; 2/3 at 4.29 Å and 1/3 at 6.07 Å, −159; this order (half at 4.29 Å and all at 6.07 Å), −158; 7/12 at 4.29 Å and half at 6.07 Å, −141; parallel, 0. With each relaxed and with the full k-points, this state lies 173 meV per Mn below parallel spins. The order that is lowest in the list has no final run to set against this one, so the pattern of the opposed spins is in doubt. The list leaves out further states, from −103 up.", "This order shifts atoms by up to 0.04 Å, which is averaged out in the structure above.", "Band gap (PBEsol): none, so it is a metal. The density of states at the Fermi level, averaged over about 0.1 eV, is 0.56 per eV per atom."], "on_the_method": {"caveats": ["The order that is lowest in the list has no final run to set against this one, so the pattern of the opposed spins is in doubt."]}}, "run_times": {"this_calculation": ["The learned potential PET-OMat, first guess at the structure, which DFT may not use (3 atoms): 10 s on 4 vCPUs (AMD EPYC).", "PBEsol single point, 10 runs (spin-polarised): from 3 s (3 atoms, 6×6×6 k-mesh) to 46 s (12 atoms, 128 k-points, light settings) on 4 vCPUs (AMD EPYC), summing to 2.8 min.", "PBEsol relaxation, 3 runs (spin-polarised, 5 steps): from 5 s (3 atoms, 9×9×9 k-mesh) to 24 s (6 atoms, 392 k-points) on 4 vCPUs (AMD EPYC), summing to 45 s.", "PBEsol relaxation (6 atoms, 864 k-points, spin-polarised, 3 steps): 18 s on 16 vCPUs (Intel Xeon).", "PBEsol single point with band energies (6 atoms, 864 k-points, bands at 213 k-points, spin-polarised): 14 s on 16 vCPUs (Intel Xeon).", "Together these used 23 vCPU-minutes."]}}